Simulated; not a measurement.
{"series": "S on Sb in AlSb", "what_changes": "the dopant's concentration, and with it the shape of its ordered array", "about": "These values are gathered from the members' own records, and the series may have further members that aren't given here. A pair of members is compared in the methods that have both. The methods disagree on it if two put it in opposite orders, each by more than any stated margin, and it's otherwise too close to tell if one is within that margin. Signs are counted likewise. A percentage is null where the mean size is within the margin. Agreement between methods doesn't show that they're right.", "quantities": [{"quantity": "the lattice's mean linear strain over the dopants' density, in Å³", "methods_and_checks": [{"for": ["1.56% of the Sb sites (2.7×10²⁰ cm⁻³)", "6.25% of the Sb sites (1.1×10²¹ cm⁻³)"], "about": "r²SCAN in VASP 6.6.1 (our patched build): the stress of an ordered supercell, relaxed at the undoped lattice, over the host's stiffness. Against measured lattices, for 17 dopants in Si, Ge, diamond, GaAs, GaSb and two oxides, the median error in the strain over the dopants' density was 0.25 Å³, or 9%, with every sign right, which passed our check. In those oxides, Nb's in SrTiO₃ was 1% too large, and Sn's in In₂O₃ 37% too small. It has no layered host."}, {"for": ["3.12% of the Sb sites (5.4×10²⁰ cm⁻³)"], "about": "r²SCAN in VASP 6.6.1 (our patched build): the stress of an ordered supercell, relaxed at the undoped lattice, over the host's stiffness. Against measured lattices, for 17 dopants in Si, Ge, diamond, GaAs, GaSb and two oxides, the median error in the strain over the dopants' density was 0.25 Å³, or 9%, with every sign right, which passed our check. In those oxides, Nb's in SrTiO₃ was 1% too large, and Sn's in In₂O₃ 37% too small. It has no layered host. "}], "members": [{"member": "1.56% of the Sb sites (2.7×10²⁰ cm⁻³)", "note": "In r²SCAN, TASK and LAK its carriers are neither clearly free nor clearly bound. In r²SCAN, TASK and LAK a band edge isn't well defined.", "r²SCAN": -5.66}, {"member": "3.12% of the Sb sites (5.4×10²⁰ cm⁻³)", "note": "In HSE06, r²SCAN, TASK and LAK its carriers are neither clearly free nor clearly bound. In HSE06, r²SCAN, TASK and LAK a band edge isn't well defined.", "r²SCAN": -5.58}, {"member": "6.25% of the Sb sites (1.1×10²¹ cm⁻³)", "note": "In TASK its own states pin the Fermi level, so its carriers are a rough estimate, which is very sensitive to its bonds and the k-mesh. In HSE06, r²SCAN and LAK its carriers are neither clearly free nor clearly bound. In HSE06, r²SCAN and LAK a band edge isn't well defined.", "r²SCAN": -5.66}]}]}